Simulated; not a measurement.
{"formula": "Tl2TiF6", "space_group": "P-3m1", "property": "dielectric response", "method": {"name": "r²SCAN perturbation theory, at 0 K", "program": "dft", "known_error": "In our tests against measurements, in r²SCAN, electronic permittivities under 5, in transition metals' compounds, were typically 10% off (4 crystals), and static ones from 20 to 40 were 16% off (20, mostly measured at room temperature)."}, "notes": ["The indices and the reflectance, at normal incidence, hold well below the gap and above the vibrations, and the polarisability is by Clausius and Mossotti's relation. A single permittivity is a mean over directions, and the single index and the reflectance follow from the mean electronic permittivity. The principal indices are listed lowest first, and the birefringence is their spread.", "Tensors have x along a and y in the plane of a and b, and a Born tensor is that of the atom at its site's listed position, with a row for each direction of the field.", "The listed frequencies are harmonic, at Γ and transverse, with each degenerate set given once. Stability away from Γ wasn't calculated.", "The values leave out spin–orbit coupling.", "The remaining notes are on the crystal's structure and ground state.", "The gap of a halide in r²SCAN is typically 25 to 35% too narrow, by our tests."], "values": {"static_permittivity": 24.0, "electronic_permittivity": 3.11, "ionic_permittivity": 20.8, "refractive_index": 1.76, "principal_refractive_indices": [1.73, 1.781, 1.781], "birefringence": 0.05, "reflectance_below_the_gap": 0.076, "electronic_polarisability_Å3_per_formula_unit": 14.3, "static_permittivity_tensor": [[23.5, 0, 0], [0, 23.5, 0], [0, 0, 24.8]], "electronic_permittivity_tensor": [[3.17, 0, 0], [0, 3.17, 0], [0, 0, 2.99]], "born_charges_e": [{"site": "Tl", "mean": 1.84, "tensor": [[1.89, 0, 0], [0, 1.89, 0], [0, 0, 1.74]]}, {"site": "Ti", "mean": 4.72, "tensor": [[4.86, 0, 0], [0, 4.86, 0], [0, 0, 4.43]]}, {"site": "F", "mean": -1.4, "tensor": [[-1.6, 0.28, 0.64], [0.28, -1.28, -0.37], [0.6, -0.35, -1.32]]}], "infrared_active_frequencies_cm-1": [47, 59, 155, 247, 278, 527, 543], "permittivity_that_each_adds": [6.73, 12.5, 0.03, 0.16, 0.29, 0.37, 0.77], "other_optical_frequencies_cm-1": [37, 51, 65, 70, 175, 260, 275, 446, 590], "highest_polar_longitudinal_frequency_cm-1": 642}, "structure": {"cell": {"a": 5.923, "c": 4.777}, "sites": [["Tl", "2d", "1/3", "2/3", 0.311], ["Ti", "1a", 0, 0, 0], ["F", "6i", 0.1515, 0.8485, 0.7797]], "relaxed_in": "r²SCAN", "starting_structure": "a calculated one from the Materials Project"}, "ground_state": {"method": "r²SCAN", "program": "dft", "energy_above_hull_meV_per_atom": 0, "magnetic_order": "none"}, "notes_on_the_results": {"notes": ["Of the 20.8 that the ions add to the mean permittivity, 12.5 comes from the vibration at 59 cm⁻¹ (kinetic energy 58% F, 28% Tl and 14% Ti) and 6.73 from that at 47 cm⁻¹ (55% F, 28% Tl and 17% Ti). The polar vibrations' mean frequency, weighted by what each adds and taken over inverse squares, is 56 cm⁻¹.", "The lowest optical vibration's kinetic energy is 100% Tl, and the highest one's 100% F.", "The structure's symmetry forbids piezoelectricity."]}, "run_times": {"this_property": ["r²SCAN DFPT Γ-point phonons, permittivity and Born charges with their ground state (9 atoms, 80 k-points, further k-points of its own for the field's response): 17 s on 16 vCPUs (AMD EPYC)."]}}